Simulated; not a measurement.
{"formula": "Al2Se3", "space_group": "Cc", "property": "point defect", "of": {"defect": "Dy on Al's site", "site": ["Al", "4a", 0.0314, 0.2525, 0.5026]}, "method": {"name": "HSE06 supercell at one k-point, with the atoms held where r²SCAN+rVV10 left them after a search in PBEsol, and corrected for its size, with the 4f electrons of Dy held in the core, as many as Dy³⁺ has", "program": "VASP 6.6.1, with our DFT code for the band gap and the permittivities, and pydefect 0.10.1 for the correction", "known_error": "This sort of defect wasn't checked systematically, but donors' levels deeper than 0.1 eV were 0.3 eV from measured ones on average, and anion vacancies' 0.5 eV; any level at which the 4f shell of Dy gains or loses an electron is missing, and so is any charge that needs one; it binds localised holes less deeply than our study in r²SCAN, by up to 2 eV in the widest gaps."}, "notes": ["Charges from +4 to −4 were calculated, in a supercell of 50 atoms whose images lie 10.8 Å apart. There, at one mean-value k-point, away from Γ, VASP relaxed 34 defect structures with PBEsol, and then, with r²SCAN+rVV10, the best at each charge that the defect held. A relaxation stops, often at its first step in the second functional, once it is predicted to gain under 4 meV more in the first or 8 meV in the second, and that gain is counted. One that runs out of steps may have up to 50 meV left. The size correction (after Kumagai and Oba) uses a static permittivity of 7.6 to 8.9 by axis. Of two sites it is on the one that is lowest at a charge of 0, by 0.04 eV in PBEsol. Its other charges were started only there, and on another site its levels may differ.", "An electron that might trap itself beside it wasn't sought.", "The remaining notes are on the crystal's structure and ground state.", "A crystal with this formula and space group has been made, but this one began from another, predicted structure, and needn't have the same arrangement of atoms.", "The gap in r²SCAN+rVV10 is typically 20 to 30% too narrow, by our tests."], "caution": "Some of these results are doubtful; see the notes after them.", "values": {"stable_charges": null, "transition_levels": null}, "structure": {"cell": {"a": 6.68, "b": 11.725, "c": 6.656, "beta": 108.64}, "sites": [["Al", "4a", 0, 0.0847, 0], ["Al", "4a", 0.0314, 0.2525, 0.5026], ["Se", "4a", 0.1352, 0.4152, 0.3644], ["Se", "4a", 0.1457, 0.2542, 0.8877], ["Se", "4a", 0.1586, 0.0792, 0.3837]], "relaxed_in": "r²SCAN+rVV10", "starting_structure": "a calculated one from the Alexandria database"}, "ground_state": {"method": "r²SCAN+rVV10", "program": "our DFT code", "energy_above_hull_meV_per_atom": 5, "magnetic_order": "none"}, "notes_on_the_results": {"notes": ["VASP then ran HSE06 on five of the defect's structures and on the perfect cell, with the atoms held. Those are the states that were stable in r²SCAN or might become so, and the hybrid hasn't tested any other charge. The valence-band top is the perfect cell's highest level, moved by r²SCAN's step from its k-point to the true top, and the gap of 3.0 eV is HSE06's by our DFT code.", "Its levels in HSE06 aren't settled, since the study in r²SCAN, with self-interaction taken out, traps a hole on it, and the hybrid binds it less than that study does, and by under 0.6 eV if at all, on a structure from that study.", "Counting from the valence-band top, the study from r²SCAN+rVV10's energies, in the same gap, has (+1/0) at 0.35 eV; (0/−2) at 2.80 eV. That study's energy at a charge of +1 isn't plain r²SCAN's, whose self-interaction tends to spread a carrier. The trapped hole's energy is taken from its orbital, as calculated in the same structure without that carrier.", "These further numbers aren't settled. By HSE06's own states, at +2, +1, 0, −1 and −2, (+1/0) lies 0.14 eV above the valence-band top, and (0/−2) lies 0.15 eV below the conduction-band bottom.", "The remaining notes are on the crystal's structure and ground state.", "The crystal lies 5 meV per atom above another structure of this formula, one built by analogy with a form of GaCrSe₃, in space group Pnma."]}, "run_times": {"this_property": ["Our DFT code, r²SCAN single point, 2 runs (10 atoms): 12 s (36 k-points) and 28 s (180 k-points) on 4 vCPUs (AMD EPYC).", "Our DFT code, r²SCAN single point with band energies (10 atoms, 36 k-points, bands at 97 k-points): 10 s on 16 vCPUs (AMD EPYC).", "Our DFT code, r²SCAN single point with band energies, 2 runs (10 atoms): 12 s (36 k-points, bands at 11 k-points) and 21 s (80 k-points, bands at 4 k-points) on 4 vCPUs.", "Our DFT code, HSE06 single point (10 atoms, 36 k-points): 47 s on 16 vCPUs (Intel Xeon).", "Our DFT code, r²SCAN DFPT Γ-point phonons, permittivity and Born charges with their ground state (10 atoms, 4×4×4 k-mesh, further k-points of its own for the field's response): 72 s on 16 vCPUs (Intel Xeon).", "pydefect, finite-size charge corrections, 47 runs: 2 to 4 s each on 4 vCPUs (AMD EPYC), summing to 2.0 min.", "Its runs, timed or not, include those on the perfect crystal, and the semilocal search for the defect's structures."]}}